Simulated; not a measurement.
{"series": "Core levels after adsorption of compounds of Sb on bare Cu(111)", "what_changes": "the ligands", "about": "These values are gathered from the members' own records, and the series may have further members that aren't given here. A pair of members is compared in the methods that have both. The methods disagree on it if two put it in opposite orders, each by more than any stated margin, and it's otherwise too close to tell if one is within that margin. Signs are counted likewise. A percentage is null where the mean size is within the margin. Agreement between methods doesn't show that they're right.", "quantities": [{"quantity": "Sb 3d5/2 binding energy from the Fermi level, in eV", "methods_and_checks": ["Plane-wave PAW DFT in VASP 6.6.1, as the difference of total energies with and without a core hole, corrected on a surface for the hole's periodic images. Each functional takes the same structure, which r²SCAN+rVV10 in our DFT code relaxed, mostly from a learned potential's proposal. Each element's binding energies are tied to one measured line, so the functionals' agreement on their size shows little, and it's their changes between members that test them. The runs have a frozen core, and on our test molecules r²SCAN's 2p shifts of Al, Si, P and S were on average 6 to 7% larger than all-electron PySCF's, by up to 0.6 eV, and some metals' were off by as large a share or more. A small shift whose initial- and final-state parts nearly cancel can be off by a larger one. A member with unlike atoms of an element gives the sort that its note names. Unless the quantity names an element, that atom can be of another element from one member to the next, as the one that binds comes first. Outside metals each face has its own zero, its vacuum level, so a change of binding energy between faces includes that of their potentials, and spectra wouldn't show it as it stands. Members can differ in their site and coverage, and their own records have the known errors."], "members": [{"member": "SbCl3", "note": "3d5/2 of Sb in SbCl3, bonded to 3 Cl, and to Cu of the surface; its sort is unchecked against measurements", "r²SCAN": 529.61, "RPBE": 529.56, "PBEsol": 529.57}, {"member": "SbMe3", "note": "3d5/2 of Sb in SbMe3, bonded to 3 C, and to 3 Cu of the surface; its sort is unchecked against measurements", "r²SCAN": 529.04, "RPBE": 529.06, "PBEsol": 529.02}, {"member": "Sb(NMe2)3", "note": "3d5/2 of Sb in Sb(NMe2)3, bonded to 3 N, and to 2 Cu of the surface; its sort is unchecked against measurements", "r²SCAN": 527.91, "RPBE": 527.98, "PBEsol": 527.99}], "agreement": {"margin": 0.1, "all methods": {"on_each_member's_sign": {"agree": 3, "disagree": 0}, "on_each_pair's_order": {"agree": 3, "disagree": 0}}, "RPBE against r²SCAN": {"on_each_member's_sign": {"agree": 3, "disagree": 0}, "on_each_pair's_order": {"agree": 3, "disagree": 0}, "mean_difference": 0.0133, "mean_absolute_difference_as_percent_of_the_mean_size": 0.0, "mean_absolute_difference_in_changes_between_members_as_percent_of_their_mean_size": 7.1}, "PBEsol against r²SCAN": {"on_each_member's_sign": {"agree": 3, "disagree": 0}, "on_each_pair's_order": {"agree": 3, "disagree": 0}, "mean_difference": 0.00667, "mean_absolute_difference_as_percent_of_the_mean_size": 0.0, "mean_absolute_difference_in_changes_between_members_as_percent_of_their_mean_size": 7.1}}}, {"quantity": "shift from the substrate's own line, of a surface atom that the species has changed, in eV", "methods_and_checks": ["Plane-wave PAW DFT in VASP 6.6.1, as the difference of total energies with and without a core hole, corrected on a surface for the hole's periodic images. Each functional takes the same structure, which r²SCAN+rVV10 in our DFT code relaxed, mostly from a learned potential's proposal. Each element's binding energies are tied to one measured line, so the functionals' agreement on their size shows little, and it's their changes between members that test them. The runs have a frozen core, and on our test molecules r²SCAN's 2p shifts of Al, Si, P and S were on average 6 to 7% larger than all-electron PySCF's, by up to 0.6 eV, and some metals' were off by as large a share or more. A small shift whose initial- and final-state parts nearly cancel can be off by a larger one. A member with unlike atoms of an element gives the sort that its note names. Unless the quantity names an element, that atom can be of another element from one member to the next, as the one that binds comes first. Outside metals each face has its own zero, its vacuum level, so a change of binding energy between faces includes that of their potentials, and spectra wouldn't show it as it stands. Members can differ in their site and coverage, and their own records have the known errors."], "members": [{"member": "SbCl3", "note": "2p3/2 of surface Cu bonded to 9 Cu, and to Cl of the species; its sort is unchecked against measurements", "r²SCAN": -0.15, "RPBE": -0.17, "PBEsol": -0.16}, {"member": "SbMe3", "note": "2p3/2 of surface Cu bonded to 9 Cu, and to Sb of the species; its sort is unchecked against measurements", "r²SCAN": 0.05, "RPBE": 0.04, "PBEsol": 0.03}, {"member": "Sb(NMe2)3", "note": "2p3/2 of surface Cu bonded to 9 Cu, and to N of the species; its sort is unchecked against measurements", "r²SCAN": -0.26, "RPBE": -0.25, "PBEsol": -0.24}], "agreement": {"margin": 0.1, "all methods": {"on_each_member's_sign": {"agree": 2, "disagree": 0, "too_close_to_tell": 1}, "on_each_pair's_order": {"agree": 2, "disagree": 0, "too_close_to_tell": 1}}, "RPBE against r²SCAN": {"on_each_member's_sign": {"agree": 2, "disagree": 0, "too_close_to_tell": 1}, "on_each_pair's_order": {"agree": 2, "disagree": 0, "too_close_to_tell": 1}, "mean_difference": -0.00667, "mean_absolute_difference_as_percent_of_the_mean_size": 8.7, "mean_absolute_difference_in_changes_between_members_as_percent_of_their_mean_size": 9.7}, "PBEsol against r²SCAN": {"on_each_member's_sign": {"agree": 2, "disagree": 0, "too_close_to_tell": 1}, "on_each_pair's_order": {"agree": 2, "disagree": 0, "too_close_to_tell": 1}, "mean_difference": -0.00333, "mean_absolute_difference_as_percent_of_the_mean_size": 10.9, "mean_absolute_difference_in_changes_between_members_as_percent_of_their_mean_size": 12.9}}}, {"quantity": "shift of the named atom's line from the free molecule's, in eV", "methods_and_checks": ["Plane-wave PAW DFT in VASP 6.6.1, as the difference of total energies with and without a core hole, corrected on a surface for the hole's periodic images. Each functional takes the same structure, which r²SCAN+rVV10 in our DFT code relaxed, mostly from a learned potential's proposal. Each element's binding energies are tied to one measured line, so the functionals' agreement on their size shows little, and it's their changes between members that test them. The runs have a frozen core, and on our test molecules r²SCAN's 2p shifts of Al, Si, P and S were on average 6 to 7% larger than all-electron PySCF's, by up to 0.6 eV, and some metals' were off by as large a share or more. A small shift whose initial- and final-state parts nearly cancel can be off by a larger one. A member with unlike atoms of an element gives the sort that its note names. Unless the quantity names an element, that atom can be of another element from one member to the next, as the one that binds comes first. Outside metals each face has its own zero, its vacuum level, so a change of binding energy between faces includes that of their potentials, and spectra wouldn't show it as it stands. Members can differ in their site and coverage, and their own records have the known errors."], "members": [{"member": "SbMe3", "note": "3d5/2 of Sb in SbMe3, bonded to 3 C, and to 3 Cu of the surface; counted from free SbMe3's Sb bonded to 3 C; its sort is unchecked against measurements", "r²SCAN": -0.47, "RPBE": -0.66, "PBEsol": -0.49}, {"member": "Sb(NMe2)3", "note": "3d5/2 of Sb in Sb(NMe2)3, bonded to 3 N, and to 2 Cu of the surface; counted from free Sb(NMe2)3's Sb bonded to 3 N; its sort is unchecked against measurements", "r²SCAN": -1.93, "RPBE": -2.02, "PBEsol": -1.76}], "agreement": {"margin": 0.1, "all methods": {"on_each_member's_sign": {"agree": 2, "disagree": 0}, "on_each_pair's_order": {"agree": 1, "disagree": 0}}, "RPBE against r²SCAN": {"on_each_member's_sign": {"agree": 2, "disagree": 0}, "on_each_pair's_order": {"agree": 1, "disagree": 0}, "mean_difference": -0.14, "mean_absolute_difference_as_percent_of_the_mean_size": 11.7, "mean_absolute_difference_in_changes_between_members_as_percent_of_their_mean_size": 6.8}, "PBEsol against r²SCAN": {"on_each_member's_sign": {"agree": 2, "disagree": 0}, "on_each_pair's_order": {"agree": 1, "disagree": 0}, "mean_difference": 0.075, "mean_absolute_difference_as_percent_of_the_mean_size": 7.9, "mean_absolute_difference_in_changes_between_members_as_percent_of_their_mean_size": 13.0}}}, {"quantity": "C 1s binding energy from the Fermi level, in eV", "methods_and_checks": ["Plane-wave PAW DFT in VASP 6.6.1, as the difference of total energies with and without a core hole, corrected on a surface for the hole's periodic images. Each functional takes the same structure, which r²SCAN+rVV10 in our DFT code relaxed, mostly from a learned potential's proposal. Each element's binding energies are tied to one measured line, so the functionals' agreement on their size shows little, and it's their changes between members that test them. The runs have a frozen core, and on our test molecules r²SCAN's 2p shifts of Al, Si, P and S were on average 6 to 7% larger than all-electron PySCF's, by up to 0.6 eV, and some metals' were off by as large a share or more. A small shift whose initial- and final-state parts nearly cancel can be off by a larger one. A member with unlike atoms of an element gives the sort that its note names. Unless the quantity names an element, that atom can be of another element from one member to the next, as the one that binds comes first. Outside metals each face has its own zero, its vacuum level, so a change of binding energy between faces includes that of their potentials, and spectra wouldn't show it as it stands. Members can differ in their site and coverage, and their own records have the known errors."], "members": [{"member": "SbMe3", "note": "1s of C in SbMe3, bonded to 3 H and Sb; its sort is unchecked against measurements", "r²SCAN": 284.25, "RPBE": 284.28, "PBEsol": 284.25}, {"member": "Sb(NMe2)3", "note": "1s of C in Sb(NMe2)3, bonded to 3 H and N; its sort is unchecked against measurements", "r²SCAN": 284.95, "RPBE": 284.96, "PBEsol": 284.91}], "agreement": {"margin": 0.1, "all methods": {"on_each_member's_sign": {"agree": 2, "disagree": 0}, "on_each_pair's_order": {"agree": 1, "disagree": 0}}, "RPBE against r²SCAN": {"on_each_member's_sign": {"agree": 2, "disagree": 0}, "on_each_pair's_order": {"agree": 1, "disagree": 0}, "mean_difference": 0.02, "mean_absolute_difference_as_percent_of_the_mean_size": 0.0, "mean_absolute_difference_in_changes_between_members_as_percent_of_their_mean_size": 2.9}, "PBEsol against r²SCAN": {"on_each_member's_sign": {"agree": 2, "disagree": 0}, "on_each_pair's_order": {"agree": 1, "disagree": 0}, "mean_difference": -0.02, "mean_absolute_difference_as_percent_of_the_mean_size": 0.0, "mean_absolute_difference_in_changes_between_members_as_percent_of_their_mean_size": 5.7}}}]}